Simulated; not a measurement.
{"series": "Ions by the loss of X from Si(SiMe3)X2, in the gas", "what_changes": "the ligand X", "about": "These values are gathered from the members' own records, and the series may have further members that aren't given here. A pair of members is compared in the methods that have both. The methods disagree on it if two put it in opposite orders, each by more than any stated margin, and it's otherwise too close to tell if one is within that margin. Signs are counted likewise. A percentage is null where the mean size is within the margin. Agreement between methods doesn't show that they're right.", "quantities": [{"quantity": "the threshold at 0 K of dissociative attachment, with the electron on what is lost, in eV", "methods_and_checks": ["A threshold is the least energy that an electron has to bring for the parts at rest, with no barrier or resonance calculated, and a negative one means that the step gives out energy. Single points in PySCF, in a triple-zeta basis with diffuse functions (quadruple zeta for CCSD(T)), on ωB97X-D3(BJ) structures, with a shared spin–orbit shift and, unless the value is vertical, zero-point energy. A member may never have been made. Each ion has the lowest form that any start reached. Other isomers weren't searched for, and may lie lower. Thresholds of attachment aren't checked against measurements."], "members": [{"member": "e⁻ + SiH2(SiMe3) → SiH(SiMe3) + H⁻ (X = H)", "ωB97M-V": 2.26, "PBE0-D3(BJ)": 2.63, "r²SCAN-D4": 2.71, "B2GP-PLYP-D3(BJ)": 2.62, "CCSD(T)": 2.39}, {"member": "e⁻ + SiMe2(SiMe3) → SiMe(SiMe3) + CH3⁻ (X = Me)", "ωB97M-V": 2.79, "PBE0-D3(BJ)": 3.15, "r²SCAN-D4": 3.17, "B2GP-PLYP-D3(BJ)": 2.98, "CCSD(T)": 2.83}, {"member": "e⁻ + Si(SiMe3)F2 → Si(SiMe3)F + F⁻ (X = F)", "ωB97M-V": 2.13, "PBE0-D3(BJ)": 2.39, "r²SCAN-D4": 2.57, "B2GP-PLYP-D3(BJ)": 2.26, "CCSD(T)": 2.2}, {"member": "e⁻ + Si(SiMe3)Cl2 → Si(SiMe3)Cl + Cl⁻ (X = Cl)", "ωB97M-V": 0.09, "PBE0-D3(BJ)": 0.4, "r²SCAN-D4": 0.49, "B2GP-PLYP-D3(BJ)": 0.25, "CCSD(T)": 0.13}], "agreement": {"margin": 0.05, "all methods": {"on_each_member's_sign": {"agree": 4, "disagree": 0}, "on_each_pair's_order": {"agree": 6, "disagree": 0}}, "PBE0-D3(BJ) against ωB97M-V": {"on_each_member's_sign": {"agree": 4, "disagree": 0}, "on_each_pair's_order": {"agree": 6, "disagree": 0}, "mean_difference": 0.325, "mean_absolute_difference_as_percent_of_the_mean_size": 17.9, "mean_absolute_difference_in_changes_between_members_as_percent_of_their_mean_size": 4.6}, "r²SCAN-D4 against ωB97M-V": {"on_each_member's_sign": {"agree": 4, "disagree": 0}, "on_each_pair's_order": {"agree": 6, "disagree": 0}, "mean_difference": 0.417, "mean_absolute_difference_as_percent_of_the_mean_size": 23.0, "mean_absolute_difference_in_changes_between_members_as_percent_of_their_mean_size": 3.0}, "B2GP-PLYP-D3(BJ) against ωB97M-V": {"on_each_member's_sign": {"agree": 4, "disagree": 0}, "on_each_pair's_order": {"agree": 6, "disagree": 0}, "mean_difference": 0.21, "mean_absolute_difference_as_percent_of_the_mean_size": 11.6, "mean_absolute_difference_in_changes_between_members_as_percent_of_their_mean_size": 8.7}, "CCSD(T) against ωB97M-V": {"on_each_member's_sign": {"agree": 4, "disagree": 0}, "on_each_pair's_order": {"agree": 6, "disagree": 0}, "mean_difference": 0.07, "mean_absolute_difference_as_percent_of_the_mean_size": 3.9, "mean_absolute_difference_in_changes_between_members_as_percent_of_their_mean_size": 3.6}}}, {"quantity": "the threshold at 0 K of dissociative ionisation, in eV", "methods_and_checks": ["A threshold is the least energy that an electron has to bring for the parts at rest, with no barrier or resonance calculated, and a negative one means that the step gives out energy. Single points in PySCF, in a triple-zeta basis with diffuse functions (quadruple zeta for CCSD(T)), on ωB97X-D3(BJ) structures, with a shared spin–orbit shift and, unless the value is vertical, zero-point energy. A member may never have been made. Each ion has the lowest form that any start reached. Other isomers weren't searched for, and may lie lower. The check that follows covers only the members that are marked as within it. On 16 measured thresholds of dissociative ionisation (of halomethanes, three hydrides and three carbonyls), ωB97M-V is off by a mean of 0.25 eV (2.1%), which passes the limit of 3% that was set beforehand, as do its trends."], "members": [{"member": "e⁻ + SiH2(SiMe3) → SiH(SiMe3)⁺ + H + 2 e⁻ (X = H)", "ωB97M-V": 10.43, "PBE0-D3(BJ)": 10.41, "r²SCAN-D4": 10.49, "B2GP-PLYP-D3(BJ)": 10.5, "CCSD(T)": 10.66}, {"member": "e⁻ + SiMe2(SiMe3) → SiMe(SiMe3)⁺ + CH3 + 2 e⁻ (X = Me)", "ωB97M-V": 9.82, "PBE0-D3(BJ)": 9.89, "r²SCAN-D4": 9.79, "B2GP-PLYP-D3(BJ)": 9.83, "CCSD(T)": 9.99}, {"member": "e⁻ + Si(SiMe3)F2 → Si(SiMe3)F⁺ + F + 2 e⁻ (X = F)", "ωB97M-V": 12.73, "PBE0-D3(BJ)": 12.77, "r²SCAN-D4": 12.94, "B2GP-PLYP-D3(BJ)": 12.83, "CCSD(T)": 12.95}, {"member": "e⁻ + Si(SiMe3)Cl2 → Si(SiMe3)Cl⁺ + Cl + 2 e⁻ (X = Cl)", "ωB97M-V": 11.0, "PBE0-D3(BJ)": 11.12, "r²SCAN-D4": 11.18, "B2GP-PLYP-D3(BJ)": 11.03, "CCSD(T)": 11.11}], "agreement": {"margin": 0.05, "all methods": {"on_each_member's_sign": {"agree": 4, "disagree": 0}, "on_each_pair's_order": {"agree": 6, "disagree": 0}}, "PBE0-D3(BJ) against ωB97M-V": {"on_each_member's_sign": {"agree": 4, "disagree": 0}, "on_each_pair's_order": {"agree": 6, "disagree": 0}, "mean_difference": 0.0525, "mean_absolute_difference_as_percent_of_the_mean_size": 0.6, "mean_absolute_difference_in_changes_between_members_as_percent_of_their_mean_size": 4.8}, "r²SCAN-D4 against ωB97M-V": {"on_each_member's_sign": {"agree": 4, "disagree": 0}, "on_each_pair's_order": {"agree": 6, "disagree": 0}, "mean_difference": 0.105, "mean_absolute_difference_as_percent_of_the_mean_size": 1.1, "mean_absolute_difference_in_changes_between_members_as_percent_of_their_mean_size": 9.0}, "B2GP-PLYP-D3(BJ) against ωB97M-V": {"on_each_member's_sign": {"agree": 4, "disagree": 0}, "on_each_pair's_order": {"agree": 6, "disagree": 0}, "mean_difference": 0.0525, "mean_absolute_difference_as_percent_of_the_mean_size": 0.5, "mean_absolute_difference_in_changes_between_members_as_percent_of_their_mean_size": 3.3}, "CCSD(T) against ωB97M-V": {"on_each_member's_sign": {"agree": 4, "disagree": 0}, "on_each_pair's_order": {"agree": 6, "disagree": 0}, "mean_difference": 0.182, "mean_absolute_difference_as_percent_of_the_mean_size": 1.7, "mean_absolute_difference_in_changes_between_members_as_percent_of_their_mean_size": 4.4}}}, {"quantity": "the threshold at 0 K of dissociative attachment, with the electron on what remains, in eV", "methods_and_checks": ["A threshold is the least energy that an electron has to bring for the parts at rest, with no barrier or resonance calculated, and a negative one means that the step gives out energy. Single points in PySCF, in a triple-zeta basis with diffuse functions (quadruple zeta for CCSD(T)), on ωB97X-D3(BJ) structures, with a shared spin–orbit shift and, unless the value is vertical, zero-point energy. A member may never have been made. Each ion has the lowest form that any start reached. Other isomers weren't searched for, and may lie lower. Thresholds of attachment aren't checked against measurements."], "members": [{"member": "e⁻ + SiH2(SiMe3) → SiH(SiMe3)⁻ + H (X = H)", "ωB97M-V": 1.65, "PBE0-D3(BJ)": 1.63, "r²SCAN-D4": 1.66, "B2GP-PLYP-D3(BJ)": 1.7, "CCSD(T)": 1.61}, {"member": "e⁻ + SiMe2(SiMe3) → SiMe(SiMe3)⁻ + CH3 (X = Me)", "ωB97M-V": 1.8, "PBE0-D3(BJ)": 1.85, "r²SCAN-D4": 1.68, "B2GP-PLYP-D3(BJ)": 1.82, "CCSD(T)": 1.71}, {"member": "e⁻ + Si(SiMe3)F2 → Si(SiMe3)F⁻ + F (X = F)", "ωB97M-V": 4.44, "PBE0-D3(BJ)": 4.38, "r²SCAN-D4": 4.52, "B2GP-PLYP-D3(BJ)": 4.52, "CCSD(T)": 4.42}, {"member": "e⁻ + Si(SiMe3)Cl2 → Si(SiMe3)Cl⁻ + Cl (X = Cl)", "ωB97M-V": 2.29, "PBE0-D3(BJ)": 2.35, "r²SCAN-D4": 2.38, "B2GP-PLYP-D3(BJ)": 2.31, "CCSD(T)": 2.16}], "agreement": {"margin": 0.05, "all methods": {"on_each_member's_sign": {"agree": 4, "disagree": 0}, "on_each_pair's_order": {"agree": 5, "disagree": 0, "too_close_to_tell": 1}}, "PBE0-D3(BJ) against ωB97M-V": {"on_each_member's_sign": {"agree": 4, "disagree": 0}, "on_each_pair's_order": {"agree": 6, "disagree": 0}, "mean_difference": 0.0075, "mean_absolute_difference_as_percent_of_the_mean_size": 1.9, "mean_absolute_difference_in_changes_between_members_as_percent_of_their_mean_size": 4.9}, "r²SCAN-D4 against ωB97M-V": {"on_each_member's_sign": {"agree": 4, "disagree": 0}, "on_each_pair's_order": {"agree": 5, "disagree": 0, "too_close_to_tell": 1}, "mean_difference": 0.015, "mean_absolute_difference_as_percent_of_the_mean_size": 2.9, "mean_absolute_difference_in_changes_between_members_as_percent_of_their_mean_size": 7.9}, "B2GP-PLYP-D3(BJ) against ωB97M-V": {"on_each_member's_sign": {"agree": 4, "disagree": 0}, "on_each_pair's_order": {"agree": 6, "disagree": 0}, "mean_difference": 0.0425, "mean_absolute_difference_as_percent_of_the_mean_size": 1.7, "mean_absolute_difference_in_changes_between_members_as_percent_of_their_mean_size": 2.4}, "CCSD(T) against ωB97M-V": {"on_each_member's_sign": {"agree": 4, "disagree": 0}, "on_each_pair's_order": {"agree": 6, "disagree": 0}, "mean_difference": -0.07, "mean_absolute_difference_as_percent_of_the_mean_size": 2.8, "mean_absolute_difference_in_changes_between_members_as_percent_of_their_mean_size": 4.3}}}]}